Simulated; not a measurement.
{"formula": "YMg2Zn2", "space_group": "I4/mmm", "property": "Bader charges", "method": {"name": "r²SCAN, with Bader's analysis of the density", "program": "our DFT code", "known_error": "In our tests on over 100 crystals, our DFT code's and VASP's mean charges of an element differed by 0.01 e in the median, and by about 0.3 e at most, in perchlorates, where our DFT code's match a calculation with all the electrons."}, "notes": ["A Bader charge is not an oxidation state: in a salt it's usually smaller, and in an alloy it also counts how the atoms share the space.", "Our own script averages the atoms' charges, and gives any maximum of the density on a bond between two like atoms of a non-metal or metalloid to those atoms.", "Electrons between the atoms, as in an electride, count as an atom's unless the density has a maximum there."], "values": {"mean_charges_e": {"Y": 1.62, "Mg": 1.34, "Zn": -2.15}, "mean_basin_volumes_Å3": {"Y": 18.6, "Mg": 8.3, "Zn": 34.8}}, "structure": {"cell": {"a": 4.172, "c": 12.03}, "sites": [["Y", "2a", 0, 0, 0], ["Mg", "4d", 0, 0.5, 0.25], ["Zn", "4e", 0, 0, 0.3998]], "relaxed_in": "r²SCAN", "starting_structure": "a calculated one from the Alexandria database"}, "ground_state": {"method": "r²SCAN", "program": "our DFT code", "energy_above_hull_meV_per_atom": 50, "magnetic_order": "none"}, "run_times": {"this_property": ["Our DFT code, r²SCAN single point with Bader charges (5 atoms, 864 k-points): 21 s on 4 vCPUs (Intel Xeon)."]}}